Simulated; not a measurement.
{"molecule": "Ru(CO)3(CNMe)", "what": "The cross section and rate for the ionisation of tricarbonyl(methyl isocyanide)ruthenium by electrons, with its polarisability, in the gas", "formula": "C5H3NO3Ru", "ligands": {"CO": "carbonyl", "CNMe": "methyl isocyanide"}, "about": "Each species is calculated as one molecule in vacuum, in its lowest form found. Molecules are chosen to fill series, and some have never been made.", "series": ["The ions of M(CO)3(CNMe), in the gas", "The ions of Ru(CO)3L (L neutral), in the gas", "The ions of Ru(CO)ₙ(CNMe), in the gas"], "method": {"structure": "The lowest form found of the neutral, a singlet, from starts that the learned potential OrbMol-v2 proposed. It was relaxed in ωB97X-D3(BJ), in PySCF.", "cross_section": "The binary-encounter-Bethe (BEB) model of Kim and Rudd (Phys. Rev. A 50, 3954), a formula with no fitted constant, on the binding and kinetic energies of Hartree–Fock orbitals from PySCF 2.15.1. Those are in def2-TZVP. The level with the largest share (99%) of the orbital that ωB97X-D3(BJ)'s ion lacks is moved to ωB97M-V's vertical ionisation energy, as is any that lies above that, and the others keep Hartree–Fock's energies, which are often too deep. The rates depend strongly on those levels, so they're rougher than the peak. It's the total over all the ions that a collision gives, but leaves out excitation followed by autoionisation. Orbitals of like energies are listed together. Atoms beyond Ne have that basis uncontracted, and SBKJC core potentials, after Huo and Kim (Chem. Phys. Lett. 319, 576). Ionisation from those cores is left out.", "on_G₀W₀'s_levels": "The same sum, on ωB97X-D3(BJ)'s orbitals in that basis, with their binding energies from PySCF's G₀W₀ (density-fitted, by analytic continuation), and with no level moved. Each estimates a band of the photoelectron spectrum, without spin–orbit coupling, though beyond about 20 eV a real band often breaks up into satellites. Levels that DFT puts deeper than 40 eV only keep DFT's energies, and are marked so. A level's make-up is Löwdin's, in the free atoms' orbitals.", "dipole_and_polarisability": "ωB97M-V without its VV10 term, in PySCF, with all electrons in x2c-TZVPPall and diffuse functions. The polarisability is the electronic part alone, from the dipole in small static fields."}, "checks_against_measurements": ["On 1 measured peak cross section of a transition metal's compound, BEB on Hartree–Fock's levels is off by 0.30 Å² (2.0%), but that is too few to judge. BEB on G₀W₀'s levels is off by 9.7%.", "The rates, and the cross sections away from the peak, aren't checked.", "On 23 measured first photoelectron bands of transition metals' compounds (mostly closed shells), G₀W₀ is off by a mean of 0.25 eV (2.6%) and at most 0.7 eV, which passes the limit of 5% that was set beforehand. Their deeper levels aren't checked.", "On 16 measured polarisabilities (of hydrides, halides, three metallocenes and OsO4), ωB97M-V is off by a mean of 0.31 Å³ (3.6%), which passes the limit of 6% that was set beforehand, as do its trends. It had no case like this one, so this counts as unchecked."], "doubts": ["Some of these results are doubtful; see the notes after them."], "vertical_ionisation_energy_eV": {"ωB97M-V": 7.37, "PBE0-D3(BJ)": 7.56, "r²SCAN-D4": 7.66, "B2GP-PLYP-D3(BJ)": 7.92}, "Hartree–Fock_orbitals_[binding_eV,kinetic_eV,electrons]": [[8.2, 54.0, 2, "moved to the ionisation energy"], [8.6, 56.8, 2], [9.7, 60.3, 2], [10.4, 59.4, 2], [14.1, 38.6, 4], [15.3, 50.1, 2], [16.0, 53.2, 2], [16.7, 52.0, 8], [17.2, 51.3, 6], [18.2, 29.5, 4], [18.2, 47.7, 2], [20.9, 44.9, 2], [21.2, 68.6, 4], [21.8, 64.4, 2], [28.8, 43.9, 2], [35.7, 58.7, 2], [40.3, 77.3, 6], [59.2, 59.3, 6], [86.5, 37.1, 2], [308.8, 436.1, 10], [425.4, 601.7, 2], [561.3, 794.4, 6]], "BEB_cross_section_Å²": {"8 eV": 0.116, "10 eV": 0.703, "12 eV": 1.62, "15 eV": 2.97, "20 eV": 6.08, "30 eV": 12.0, "50 eV": 17.4, "70 eV": 19.1, "100 eV": 19.3, "200 eV": 16.2, "500 eV": 9.92, "1000 eV": 6.13}, "its_peak": {"eV": 86, "Å²": 19.4}, "BEB_rate_coefficient_for_Maxwellian_electrons_m³_per_s": {"kT = 2 eV": {"value": 8.6e-16, "with_the_methods'_highest_and_lowest_ionisation_energies": [7.1e-16, 8.6e-16]}, "kT = 3 eV": {"value": 4.9e-15, "with_the_methods'_highest_and_lowest_ionisation_energies": [4.4e-15, 4.9e-15]}, "kT = 5 eV": {"value": 2.6e-14, "with_the_methods'_highest_and_lowest_ionisation_energies": [2.4e-14, 2.6e-14]}, "kT = 10 eV": {"value": 1.3e-13, "with_the_methods'_highest_and_lowest_ionisation_energies": [1.2e-13, 1.3e-13]}}, "on_G₀W₀'s_levels": {"G₀W₀_levels_[binding_eV,kinetic_eV,electrons,make-up]": [[7.4, 56.5, 4, "66% Ru 4d"], [8.3, 60.6, 2, "77% Ru 4d"], [9.2, 60.4, 2, "69% Ru 4d"], [13.3, 41.0, 4, "40% C 2p, 34% N 2p"], [13.4, 50.2, 2, "37% C 2p, 36% C 2s"], [13.9, 53.8, 2, "30% O 2p, 28% C 2p"], [14.9, 52.8, 8, "62% O 2p, 31% C 2p"], [15.2, 53.9, 4, "48% O 2p, 26% C 2p"], [15.6, 50.0, 2, "57% O 2p, 34% C 2p"], [15.7, 51.6, 2, "28% C 2p, 24% O 2p"], [17.0, 30.2, 4, "50% C 2p, 24% N 2p"], [18.1, 68.3, 4, "48% O 2p, 22% C 2s"], [18.6, 60.0, 2, "33% O 2p, 22% C 2s"], [19.1, 46.6, 2, "28% C 2p"], [25.6, 45.8, 2, "40% C 2s, 37% N 2p"], [30.5, 59.4, 2, "50% N 2s, 25% C 2s"], [33.9, 78.4, 6, "58% O 2s"], [52.5, 59.9, 6, "98% Ru 4p", "DFT's"], [75.9, 37.4, 2, "93% Ru 4s", "DFT's"], [282.3, 435.4, 10, "99% C 1s", "DFT's"], [394.2, 601.1, 2, "99% N 1s", "DFT's"], [524.6, 793.7, 6, "100% O 1s", "DFT's"]], "BEB_cross_section_Å²": {"8 eV": 0.192, "10 eV": 1.23, "12 eV": 2.38, "15 eV": 4.13, "20 eV": 8.56, "30 eV": 15.3, "50 eV": 21.2, "70 eV": 22.8, "100 eV": 22.7, "200 eV": 18.8, "500 eV": 11.4, "1000 eV": 7.0}, "its_peak": {"eV": 82, "Å²": 23.0}, "BEB_rate_coefficient_for_Maxwellian_electrons_m³_per_s": {"kT = 2 eV": 1.3e-15, "kT = 3 eV": 7.2e-15, "kT = 5 eV": 3.6e-14, "kT = 10 eV": 1.6e-13}, "agreement": "Its first level, at 7.44 eV, is within 1% of ωB97M-V's vertical ionisation energy without its spin–orbit shift. Its peak is 19% above that on Hartree–Fock's levels, and its rate at kT = 3 eV is 47% above theirs."}, "in_ωB97M-V": {"dipole_moment_D": 6.64, "mean_polarisability_Å³": 18.8}, "atoms_in_ωB97X-D3(BJ)_Å": "Ru 0.000 0.000 0.000; C -1.456 1.223 -0.015; O -2.212 2.075 -0.167; C 0.757 0.847 1.544; O 1.197 1.308 2.493; C 1.701 -0.079 -0.848; O 2.668 0.063 -1.452; C -0.843 -1.087 -1.478; N -1.334 -1.739 -2.301; C -1.937 -2.531 -3.315; H -1.226 -2.677 -4.139; H -2.217 -3.508 -2.897; H -2.837 -2.024 -3.691", "notes_on_the_results": {"doubts": ["In B2GP-PLYP-D3(BJ), Ru(CO)3(CNMe)⁺ at the neutral's structure slid away from the electronic state that it started in."]}, "run_times": ["ωB97X-D3(BJ) relaxations of a neutral species, with its vibrations, and its single points in four functionals and with spin–orbit coupling, and its ions at that structure, its Hartree–Fock orbitals and its dipole in small fields, in PySCF (13 atoms): 1,754 s on 8 vCPUs (AMD EPYC).", "ωB97X-D3(BJ) single points of a neutral and its cation, with the neutral's Hartree–Fock orbitals and G0W0 levels, in PySCF (13 atoms): 147 s on 8 vCPUs (Intel Xeon)."]}